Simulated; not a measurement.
{"material": "amorphous Ge₂₆Ag₇Te₄₃Se₂₄", "nominal_atomic_percent": {"Ag": 7.0, "Ge": 26.0, "Se": 24.0, "Te": 43.0}, "how_its_cells_were_made": "The learned potential PET-MAD-S 1.6 cooled 6 melts of about 100 atoms (starting temperature 900 to 1100 K) at 6.8 to 8.3 K/ps, under 1 GPa and with its pressure corrected to DFT's, to 45% of their starting temperature, and then to 300 K in a few ps. VASP, in r²SCAN+rVV10 without spin, then relaxed each glass's atoms and volume at 0 K. The melts were cooled under a load, which was chosen to bring six trial glasses near their measured densities. So fast a quench leaves more disorder than a real glass has, and the composition may really crystallise or unmix.", "cell": "Number 1 of 6. One cell's values scatter about the glass's.", "atoms_in_the_cell": {"Ag": 6, "Ge": 26, "Se": 24, "Te": 43}, "structure": {"method": "A learned potential's quench, last relaxed in r²SCAN+rVV10 by our DFT code.", "cubic_cell_side_angstrom": 14.521, "positions_angstrom": {"Ag": [[5.21, 8.82, 4.19], [3.43, 9.74, 6.17], [5.97, 13.9, 10.68], [9.23, 2.37, 14.08], [1.43, 8.23, 13.11], [5.11, 11.21, 11.7]], "Ge": [[11.73, 12.95, 12.78], [1.39, 11.37, 2.07], [10.67, 9.15, 1.47], [7.44, 7.11, 9.9], [13.46, 5.63, 3.73], [6.87, 8.11, 13.41], [5.15, 4.38, 0.54], [13.31, 1.06, 0.58], [1.73, 6.79, 9.38], [14.21, 0.49, 4.17], [3.27, 0.53, 12.67], [6.25, 2.63, 3.84], [13.22, 3.58, 1.04], [13.37, 13.38, 7.57], [2.92, 1.71, 7.0], [0.63, 0.06, 9.91], [2.05, 7.56, 3.03], [6.62, 10.81, 8.21], [12.99, 8.78, 10.54], [4.84, 7.24, 12.22], [2.27, 1.53, 0.21], [8.08, 6.57, 0.5], [7.5, 6.07, 2.84], [2.83, 13.82, 4.52], [7.71, 2.94, 10.54], [11.53, 2.13, 11.75]], "Se": [[12.97, 0.94, 6.41], [12.96, 13.58, 9.9], [8.47, 8.35, 11.67], [2.18, 13.47, 11.3], [5.11, 13.73, 13.19], [5.18, 5.51, 2.72], [0.85, 14.41, 1.16], [0.71, 12.78, 4.78], [12.55, 2.86, 9.7], [5.64, 5.72, 10.55], [13.46, 9.3, 12.95], [11.14, 3.91, 13.16], [1.05, 3.52, 0.09], [3.69, 2.59, 11.54], [2.02, 1.58, 4.56], [13.27, 0.67, 12.69], [13.45, 3.28, 3.57], [12.56, 6.53, 11.17], [6.92, 8.37, 7.92], [7.38, 4.42, 14.08], [8.48, 9.59, 2.34], [1.23, 13.68, 7.77], [0.24, 8.75, 8.96], [2.61, 9.86, 0.38]], "Te": [[7.99, 8.12, 4.39], [3.78, 12.81, 2.32], [7.37, 0.41, 4.84], [3.43, 9.07, 11.09], [10.98, 10.14, 9.88], [9.7, 4.71, 7.21], [8.63, 3.91, 3.68], [11.02, 6.56, 3.98], [11.46, 7.16, 6.64], [6.09, 10.47, 14.29], [5.84, 11.52, 4.28], [5.0, 3.29, 6.06], [7.58, 11.74, 10.36], [14.52, 6.8, 1.6], [8.01, 11.46, 6.13], [8.32, 12.13, 14.05], [9.84, 0.3, 8.22], [11.89, 11.34, 6.89], [11.68, 13.51, 1.03], [8.01, 2.32, 7.86], [5.27, 1.77, 9.67], [9.71, 0.89, 1.76], [7.76, 13.38, 2.55], [12.8, 9.81, 2.91], [14.11, 11.75, 13.25], [9.58, 5.59, 9.78], [11.66, 12.08, 4.17], [10.41, 10.35, 13.61], [0.41, 4.55, 7.86], [9.29, 0.74, 11.48], [2.52, 5.73, 4.86], [4.57, 13.88, 6.6], [4.01, 11.45, 8.14], [3.28, 5.65, 13.61], [0.47, 5.95, 11.69], [14.43, 6.67, 5.99], [4.18, 8.19, 1.65], [0.5, 2.72, 10.37], [4.38, 7.17, 6.44], [4.79, 1.89, 1.33], [1.46, 9.76, 4.28], [10.71, 6.68, 0.49], [10.42, 0.65, 5.42]]}}, "density": {"method": "The volume that VASP's r²SCAN+rVV10 gave after the learned potential's quench.", "known_error": "It was about 4% under the measured density in 32 chalcogenide glasses and films.", "g_per_cm3": 5.38}, "thermal_conductivity": {"method": "Calculated by the harmonic theory of Allen and Feldman, in r²SCAN+rVV10 without spin, by our plane-wave PAW DFT code. That relaxed the cell's atoms again at its volume, to 0.003 eV/Å, and found its force constants by perturbation theory, at 420 eV and Γ. They were interpolated to 4×4×4 wavevectors. The long-ranged forces of the Born charges are left out in this cell, where the filled and empty levels at that k-point, which may be a defect's, lie within 0.5 eV, and the levels there are smeared by 0.05 eV. A mode's diffusivity sums its couplings to the others by the heat flux, and we gave that sum's delta function a Gaussian's standard deviation of 0.32 meV, which is four spacings of the lower half of the modes. The modes have Bose–Einstein statistics, and the structure is frozen at every temperature. Anharmonicity, the long free paths of sound waves, any electrons' heat and a film's interfaces are left out.", "known_error": "It usually reads low, and it failed its check on changes. For about 35 chalcogenide glasses and films at room temperature, it gave a median of about 0.75 of the measured value, and 0.6 to 1.15 for eight in ten. Most bulk selenides read about 0.7, as did Ge₂Sb₂Te₅, the best-measured film, while one laboratory's films and two Te-rich glasses mostly read high. It followed the changes among bulk Ge–Ga–Se glasses, but among like tellurides it did worse than assuming none. Other temperatures are unchecked, and many such glasses soften or crystallise below 600 K.", "at_300_k_w_per_m_k": 0.145, "along_x_y_and_z_at_300_k_w_per_m_k": [0.148, 0.141, 0.147], "by_temperature_w_per_m_k": {"100 K": 0.136, "150 K": 0.142, "200 K": 0.144, "250 K": 0.145, "300 K": 0.145, "400 K": 0.146, "500 K": 0.146, "600 K": 0.146}}, "run_times": ["r²SCAN+rVV10 relaxation, perturbation theory and Allen–Feldman sums in our DFT code (99 atoms): 3,855 s on 16 vCPUs (AMD EPYC)."]}